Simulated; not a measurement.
{"formula": "La2Ru2Si2B", "space_group": "C2/m", "property": "optical response and colour of a metal", "method": {"name": "r²SCAN", "program": "dft", "known_error": "In our tests on 21 metals, its reflectance near 633 nm missed the measured one by 4 percentage points in the median, but by 19 to 28 in copper, TiN and AuAl₂, and in an earlier test by 38 in VN."}, "notes": ["The spectrum is that of independent particles, without local fields or spin–orbit coupling. The free electrons' damping isn't calculated, but taken as 0.1 eV. The transitions between bands are smeared by 0.1 eV, and their lifetimes, which would smooth peaks and dips, are left out.", "A reflectance is a flat surface's at normal incidence, and the colour is that of its mirror reflection in daylight. They and ε are means over polarisations. The film is free-standing and has that mean ε, and the sunlight is AM1.5G. The sphere is far smaller than the wavelength, and a value for a range is a mean over photon energy. The dip is the lowest clear local minimum from 390 to 750 nm, and its place is only rough.", "r²SCAN misplaces the f levels of La, so the transitions from or to them are unreliable.", "The lowest plasmon is taken as the first energy at which ε₁ rises through zero with an ε₂ under 2, or under 5 if that zero is sharp. The strongest peak of energy loss can lie far higher. Over 8 eV ε₁ often grazes zero, so the plasmon can be many eV wide, and another zero could have counted. Its energy hasn't been tested against measurement."], "values": {"unscreened_plasma_energy_of_free_electrons_eV": 2.63, "least_unscreened_plasma_energy_over_polarisations_eV": 1.82, "polarisation_of_plasmon_and_onset": "in the direction in which the crystal conducts best", "lowest_plasmon_eV": 14.9, "interband_onset_eV": null, "reflectance_percent": {"450 nm": 43, "550 nm": 46, "633 nm": 42, "650 nm": 41}, "permittivity_at_633_nm": {"ε1": 9.5, "ε2": 14}, "dip_in_reflectance": {"wavelength_nm": 690, "reflectance_percent": 41}, "interband_ε2": {"0.5 eV": 24, "0.75 eV": 25, "1 eV": 20, "1.25 eV": 18, "1.5 eV": 17, "2 eV": 15, "3 eV": 14, "5 eV": 8.9}, "colour_CIELAB": {"L*": 73, "a*": -3, "b*": 2, "C*": 3}, "sunlight_absorbed_by_an_opaque_piece_percent": 54, "daylight_through_a_10_nm_film_percent": 28, "width_of_hyperbolic_range_eV": 0.0, "absorption_of_a_small_sphere_in_water_um2_per_um3": {"400 to 700 nm": 13, "700 to 1350 nm": 5.9}, "mean_interband_ε2_from_800_to_2500_nm": 21}, "structure": {"cell": {"a": 11.512, "b": 4.251, "c": 7.336, "beta": 130.01}, "sites": [["La", "4i", 0.4394, 0, 0.1847], ["Ru", "4i", 0.204, 0, 0.3141], ["Si", "4i", 0.1823, 0, 0.6168], ["B", "2a", 0, 0, 0]], "relaxed_in": "r²SCAN", "starting_structure": "a calculated one from the Alexandria database"}, "ground_state": {"method": "r²SCAN", "program": "dft", "energy_above_hull_meV_per_atom": 3, "magnetic_order": "none"}, "notes_on_the_results": {"notes": ["The free electrons' plasma energy is 2.63 eV (3.2 along b, 2.7 perpendicular to the bc plane and 1.8 along c). The plasmon is given for light polarised in the direction in which the crystal conducts best. That polarisation's ε₁ first rises through zero at 0.67 eV, but with an ε₂ of 27 that is too damped to count as a plasmon. The lowest zero that is sharp, or has little loss, is the plasmon at 14.90 eV.", "Up to 8 eV, the mean ε₂ of the transitions between bands has local peaks of 26 at 0.6 eV and 17 at 2.2 eV. For light polarised in the direction in which the crystal conducts best, the ε₂ of the transitions between bands is already over 1 at 0.3 eV, the lowest energy that is looked at, so no onset is given. A clear window, in which it stays under 1 just above the plasmon, is looked for only where the plasmon lies under 5 eV.", "At 633 nm, by axis, ε is 7.0 + 9.4i at 6° from a, 9.3 + 19i along b and 12 + 14i nearly perpendicular to the ab plane. Depending on the polarisation, the reflectance runs from 35 to 48%, a contrast of 13 points.", "The absorption of a small sphere of it in water has no strong, clear peak between 0.5 and 5 eV, but rises to 48 μm² per μm³ by 5 eV. The sphere's plasmon needs ε₁ near −3.5 and a small ε₂.", "From 3.61 eV to 4.42 eV, ε₁ is negative for one polarisation and positive for another, and that is the widest of several such stretches. But to count as hyperbolic it has to be larger in size than ε₂ in both, and no such range is 0.05 eV wide. Within that stretch it comes nearest at 3.92 eV, where ε is −1.4 + 11i at 61° from a and 1.3 + 9.4i along b."]}, "run_times": {"this_property": ["r²SCAN single point with independent-particle optics (7 atoms, 450 k-points, 108 bands, k·p interpolation between the k-points): 89 s on 4 vCPUs (AMD EPYC)."]}}